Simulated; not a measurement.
{"formula": "CaMg6ZnO8", "space_group": "P4/mmm", "property": "effective masses", "method": {"name": "r²SCAN without spin–orbit coupling or phonons, as the bare bands' conductivity masses, averaged over each edge's carriers at 300 K", "program": "The DFT code and BoltzTraP2 26.3.1", "known_error": "In our tests against HSE06 with spin–orbit coupling, r²SCAN's mean masses were 8% off for the electrons of 12 semiconductors and 13% off for the holes of nine, which were mostly too light."}, "notes": ["A carrier's mass is the harmonic mean over directions.", "The distance to the next band is the least at one k-point, among the states within 0.1 eV of the edge.", "Values are capped at 50 mₑ. A heavier mass is only rough, and the interpolation's noise can make it far too light.", "The calculated cell is nearly 8 copies of a smaller one. That folds the bands, so the next band can be the same one, brought from another wavevector.", "The remaining notes are on the crystal's structure and ground state.", "The gap in r²SCAN is typically 20 to 30% too narrow, by our tests."], "caution": "The crystal's structure or ground state is in some doubt; see the notes after the results.", "values": {"electron_mass_mₑ": 0.37, "electron_masses_by_direction_mₑ": {"in the ab plane": 0.35, "along c": 0.4}, "electron_density_of_states_mass_mₑ": 0.36, "effective_density_of_conduction_states_at_300_K_per_cm3": 5.5e+18, "distance_to_the_next_conduction_band_eV": 2.5, "hole_mass_mₑ": 0.93, "hole_masses_by_direction_mₑ": {"in the ab plane": 0.62, "along c": "over 50"}, "hole_density_of_states_mass_mₑ": 2.1, "effective_density_of_valence_states_at_300_K_per_cm3": 7.7e+19, "distance_to_the_next_valence_band_eV": 0.64}, "structure": {"cell": {"a": 4.323, "c": 8.563}, "sites": [["Ca", "1a", 0, 0, 0], ["Mg", "1b", 0, 0, 0.5], ["Mg", "1d", 0.5, 0.5, 0.5], ["Mg", "4i", 0, 0.5, 0.2562], ["Zn", "1c", 0.5, 0.5, 0], ["O", "2e", 0, 0.5, 0.5], ["O", "2f", 0, 0.5, 0], ["O", "2g", 0, 0, 0.2647], ["O", "2h", 0.5, 0.5, 0.2532]], "relaxed_in": "r²SCAN", "starting_structure": "a calculated one from the Alexandria database"}, "ground_state": {"method": "r²SCAN", "program": "dft", "energy_above_hull_meV_per_atom": 84, "magnetic_order": "none"}, "notes_on_the_results": {"notes": ["Holes: 0.62 mₑ in the ab plane and over 43000 along c, with a harmonic mean of 0.93. Their density-of-states mass, with all bands and valleys, is 2.11 mₑ. At the edge's own wavevector, the next band lies 0.70 eV lower. Among the states within 0.1 eV of the edge, that vertical distance falls to about 0.64 eV.", "The remaining notes are on the crystal's structure and ground state.", "Learned potentials relaxed some other structures of this formula and put them higher, and DFT didn't calculate them, so one may still be lower."]}, "run_times": {"this_property": ["r²SCAN single point with band energies, 3 runs (16 atoms, 64 k-points): from 7 s (bands at 1 k-point) to 12 s (bands at 50 k-points) on 4 vCPUs (AMD EPYC), summing to 28 s.", "r²SCAN single point with band energies, 4 runs (16 atoms, 64 k-points): from 7 s (bands at 112 k-points) to 11 s (bands at 320 k-points) on 16 vCPUs (AMD EPYC), summing to 37 s.", "BoltzTraP2, band interpolation and Boltzmann transport (16 atoms, 2 bands, 303 irreducible k-points): 13 s on 4 vCPUs (AMD EPYC).", "Together these used 13 vCPU-minutes."]}}